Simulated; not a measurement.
{"material": "amorphous SiO₂/largely crystalline HfO₂ with an oxide layer of Pm, at 3.6×10¹⁴ cations/cm²", "family": "thinner and thicker dipole layers between amorphous silica and largely crystalline hafnia", "design": {"dopant": "Pm", "codopant": null, "share": 50, "cations": 4}, "added_cations_1e14_per_cm2": {"Pm": 3.63}, "method": "Learned potentials made this structure. NEP89 quenched the two films, and PET-MAD relaxed them, and then, with every mass set to 25 u, melted the middle of the stack at 5000 K, held it at 3200 K for 4.5 ps, cooled it to 1400 K in 9 ps and then to 100 K, and relaxed it. r²SCAN in our DFT code at 500 eV (PAW, Γ point, dipole correction) then relaxed it for up to 12 steps, towards 0.12 eV/Å. Atoms tagged 0 stayed where the potentials put them, and those tagged 2 moved as one body. The undoped stacks' and crystalline oxides' values were calculated beforehand in our DFT code, with the same PAW files. A threshold shift is the vacuum step of a blank, which is the same stack with a layer of HfO₂, less this stack's. The learned potential is poor for open 4f shells, so it melted La in place of Pm, and only the DFT relaxation tells the two apart. There Pm is trivalent, with its 4f electrons held in the core, so their levels are left out of the gap. The blank's layer has as many cations as this one. What HSE06 adds to the blank is taken from a blank with eight. No cell was tested for whether bonds still join the silica to the hafnia.", "check_against_measurements": "At this dose the method failed its check. With La, Al and Y, mean shifts from the blank were 0.165 V off, where predicting no shift gives 0.166, though the three came out in the measured order. From the stack with no layer, which wasn't the check's zero, they were 0.05 V off. The measured values were interpolated or scaled from other doses, and the other elements and quantities are unchecked at this one. No measured shift was compared for Pm.", "limits": "There is no silicon channel, gate metal or fixed charge, and the layer was put at the interface by hand. The potentials have no explicit long-range electrostatics. PET-MAD's energies favour large dipoles more than r²SCAN's do, so it probably exaggerates differences between layers. The slab's free faces can set its gap. The melt's height is fixed by an assumed volume for each oxide, which the added thickness mostly repeats.", "note": "This is one small glass. Its step scatters from glass to glass by 0.6 to 1.2 V, depending on the layer, so only the mean of many is a prediction. A state's shares are as our DFT code divides it among the atoms, and another division would give other shares.", "caution": "Some of these results are doubtful; see the notes after them.", "zero_of_the_shifts": "The blank only adds HfO₂ to HfO₂, which should shift nothing, yet its vacuum step lies 0.21 ± 0.05 V from that of the stack with no layer, for an unknown cause. So the zero of these shifts is unsure by about that much, and those from the blank were mostly more negative than the measured ones.", "threshold_shift_of_all_cells_V": {"mean": -0.421, "standard_error": 0.082, "cells": 128, "mean_from_the_stack_with_no_layer": -0.207}, "r2SCAN": {"vacuum_step_hafnia_less_silica_eV": -1.889, "slab_gap_eV": 3.973, "highest_filled_state_shares": {"O": 0.95, "Si": 0.03, "Hf": 0.0, "Pm": 0.02}, "lowest_empty_state_shares": {"O": 0.42, "Si": 0.0, "Hf": 0.58, "Pm": 0.0}, "threshold_shift_V": 0.024, "largest_force_left_eV_per_angstrom": 0.103, "dopants": {"Pm": {"effective_coordination_number": 5.18, "oxygen_bond_angstrom": 2.381, "share_of_its_oxygens_on_Si": 0.58, "share_of_its_oxygens_on_Hf": 0.63}}, "Si_O_Si_bridges": 42, "oxygens_on_one_Si": 12, "O_O_bonds": 0}, "structure_from_the_learned_potentials": {"cell_angstrom": [10.5, 10.5, 28.0], "elements": "O Si O O Si Si O O O O O Si O Si O Si O O Si O O O O Si Si O Si O Si O Si O O O Si Si O O Si O O O Si O Si O Si Si Si O O O Si Si O O O Si O O O O O O O Si O O O O O O O O O Hf Hf O O O O O O O O Hf O O O O O O O Hf O O O O O O Hf Hf O O O O Hf O Hf Hf O O O Hf Hf O O O O Hf O O O Hf O Hf O O O Hf Hf Hf O Hf O Hf O Hf Hf Hf Hf O O Hf O O Pm Pm O Pm O O Pm O", "tags": "1000001100100110001011011011110010101011100100010011000011100010000010102122111222221221122212122111122111111221111212211121222222222211112211111111111111", "positions_angstrom": [[8.361, 9.514, 9.681], [5.124, 1.172, 6.274], [5.323, 3.706, 8.612], [8.865, 1.651, 5.977], [7.66, 2.62, 6.496], [10.136, 1.412, 6.947], [2.427, 3.123, 15.877], [3.918, 0.361, 10.467], [8.237, 4.099, 6.243], [4.528, 6.225, 8.618], [0.017, 8.633, 12.128], [8.641, 9.618, 8.104], [7.549, 8.554, 5.252], [0.144, 10.236, 15.337], [9.295, 2.821, 13.436], [0.167, 6.698, 8.638], [8.772, 8.165, 7.402], [3.753, 8.69, 9.079], [2.944, 10.052, 9.48], [9.89, 0.076, 7.825], [0.519, 0.665, 12.512], [4.875, 0.889, 12.878], [0.75, 8.021, 7.842], [9.57, 7.404, 11.591], [1.118, 9.814, 11.867], [2.434, 0.303, 8.138], [7.2, 8.814, 10.586], [8.012, 7.835, 11.584], [1.758, 4.434, 10.527], [3.282, 4.563, 9.99], [5.025, 7.752, 8.663], [9.002, 6.321, 5.434], [6.031, 1.798, 10.37], [10.246, 2.674, 7.976], [10.482, 2.211, 12.522], [6.013, 2.256, 8.809], [0.113, 4.501, 10.064], [3.163, 4.462, 7.215], [0.09, 2.916, 9.641], [2.795, 6.618, 16.697], [6.301, 9.889, 11.349], [3.552, 1.296, 5.894], [1.809, 5.321, 6.912], [1.364, 0.828, 15.15], [9.44, 5.14, 6.462], [1.423, 5.681, 8.465], [2.34, 0.419, 6.528], [1.939, 3.858, 14.487], [8.935, 7.883, 5.793], [7.305, 10.165, 7.379], [1.554, 9.823, 10.313], [3.179, 4.942, 14.228], [4.047, 4.688, 8.607], [1.264, 8.144, 6.293], [5.156, 1.198, 7.912], [0.493, 4.634, 6.192], [6.236, 7.881, 9.704], [5.268, 0.666, 11.328], [1.351, 3.019, 13.196], [9.471, 5.82, 7.939], [0.996, 1.225, 6.122], [10.416, 8.448, 5.389], [9.75, 6.308, 12.764], [2.024, 6.709, 6.046], [6.22, 2.295, 5.784], [6.49, 9.203, 6.331], [7.465, 2.416, 8.1], [5.609, 8.139, 7.187], [10.174, 7.138, 10.102], [2.268, 9.375, 6.005], [1.67, 2.768, 10.098], [5.518, 10.246, 5.596], [4.449, 4.96, 22.698], [5.505, 9.969, 16.9], [6.934, 10.208, 20.93], [8.409, 3.209, 22.317], [9.368, 6.696, 18.64], [6.36, 5.367, 15.146], [4.053, 7.775, 14.37], [1.684, 3.206, 20.931], [4.452, 8.458, 22.694], [6.931, 3.21, 20.934], [9.656, 3.217, 20.73], [4.452, 1.458, 22.695], [5.498, 1.376, 19.113], [5.819, 4.96, 21.224], [4.409, 10.211, 20.737], [2.799, 10.097, 16.955], [8.103, 9.86, 17.078], [1.684, 6.705, 20.933], [2.009, 1.454, 22.745], [9.704, 1.461, 22.683], [5.649, 3.294, 17.024], [0.57, 4.956, 21.216], [0.358, 3.188, 17.209], [7.263, 8.46, 22.746], [2.009, 4.953, 22.746], [8.362, 1.548, 18.341], [8.309, 3.689, 16.503], [8.254, 8.415, 19.065], [1.554, 1.507, 17.131], [0.574, 8.455, 21.214], [4.405, 6.711, 20.739], [7.98, 6.783, 17.058], [3.071, 4.749, 18.404], [0.223, 10.258, 17.071], [6.849, 4.959, 17.21], [1.799, 5.448, 11.775], [4.26, 10.218, 18.477], [0.574, 1.455, 21.213], [7.264, 1.458, 22.744], [8.274, 4.916, 18.792], [0.272, 6.699, 17.147], [1.54, 8.41, 17.306], [4.512, 3.131, 18.625], [2.009, 8.457, 22.745], [0.352, 1.393, 19.049], [6.933, 6.708, 20.935], [1.686, 10.206, 20.928], [4.478, 6.148, 15.264], [9.854, 2.246, 10.949], [3.028, 8.332, 18.716], [9.702, 4.961, 22.69], [9.424, 3.226, 18.605], [9.704, 8.457, 22.686], [8.41, 6.707, 22.318], [4.404, 3.214, 20.74], [9.657, 6.71, 20.729], [7.262, 4.958, 22.748], [3.154, 3.205, 22.324], [8.41, 10.207, 22.315], [5.821, 1.458, 21.223], [9.66, 10.209, 20.729], [3.156, 10.205, 22.321], [5.575, 5.009, 19.057], [9.367, 10.225, 18.655], [5.516, 8.477, 19.101], [6.841, 8.422, 17.571], [3.156, 6.705, 22.324], [5.822, 8.459, 21.223], [4.071, 6.596, 18.63], [0.342, 5.0, 19.035], [3.133, 1.678, 18.315], [1.4, 4.985, 17.207], [2.362, 9.268, 12.751], [0.878, 8.753, 15.209], [8.85, 4.802, 14.366], [3.558, 10.182, 14.428], [0.312, 8.512, 18.989], [7.41, 1.334, 16.203], [5.377, 6.75, 17.091], [9.213, 0.251, 14.928], [1.655, 6.941, 13.41], [0.77, 4.925, 15.043]]}, "structure_after_r2SCAN": {"cell_angstrom": [10.5, 10.5, 28.0], "elements": "O Si O O Si Si O O O O O Si O Si O Si O O Si O O O O Si Si O Si O Si O Si O O O Si Si O O Si O O O Si O Si O Si Si Si O O O Si Si O O O Si O O O O O O O Si O O O O O O O O O Hf Hf O O O O O O O O Hf O O O O O O O Hf O O O O O O Hf Hf O O O O Hf O Hf Hf O O O Hf Hf O O O O Hf O O O Hf O Hf O O O Hf Hf Hf O Hf O Hf O Hf Hf Hf Hf O O Hf O O Pm Pm O Pm O O Pm O", "tags": "1000001100100110001011011011110010101011100100010011000011100010000010102122111222221221122212122111122111111221111212211121222222222211112211111111111111", "positions_angstrom": [[8.373, 9.502, 9.681], [5.124, 1.172, 6.274], [5.323, 3.706, 8.612], [8.865, 1.651, 5.977], [7.66, 2.62, 6.496], [10.136, 1.412, 6.947], [2.441, 2.802, 15.453], [3.882, 0.35, 10.488], [8.237, 4.099, 6.243], [4.528, 6.225, 8.618], [0.128, 8.351, 12.12], [8.641, 9.618, 8.104], [7.549, 8.554, 5.252], [0.161, 9.857, 14.894], [9.283, 2.513, 13.232], [0.167, 6.698, 8.638], [8.772, 8.165, 7.402], [3.753, 8.69, 9.079], [2.943, 10.035, 9.462], [9.89, 0.076, 7.825], [0.426, 0.364, 12.324], [4.924, 0.79, 12.887], [0.75, 8.021, 7.842], [9.536, 7.264, 11.578], [1.169, 9.562, 11.766], [2.434, 0.303, 8.138], [7.217, 8.79, 10.573], [8.022, 7.839, 11.606], [1.718, 4.367, 10.409], [3.277, 4.521, 9.972], [5.025, 7.752, 8.663], [9.002, 6.321, 5.434], [6.01, 1.786, 10.373], [10.246, 2.674, 7.976], [10.448, 1.912, 12.298], [6.013, 2.256, 8.809], [0.043, 4.397, 10.048], [3.163, 4.462, 7.215], [0.084, 2.838, 9.578], [2.82, 6.196, 16.184], [6.304, 9.867, 11.318], [3.552, 1.296, 5.894], [1.809, 5.321, 6.912], [1.439, 0.389, 14.732], [9.44, 5.14, 6.462], [1.423, 5.681, 8.465], [2.34, 0.419, 6.528], [1.98, 3.549, 14.053], [8.935, 7.883, 5.793], [7.305, 10.165, 7.379], [1.549, 9.666, 10.215], [3.236, 4.585, 13.783], [4.047, 4.688, 8.607], [1.264, 8.144, 6.293], [5.156, 1.198, 7.912], [0.493, 4.634, 6.192], [6.248, 7.855, 9.699], [5.262, 0.633, 11.311], [1.352, 2.712, 12.809], [9.471, 5.82, 7.939], [0.996, 1.225, 6.122], [10.416, 8.448, 5.389], [9.666, 6.107, 12.677], [2.024, 6.709, 6.046], [6.22, 2.295, 5.784], [6.49, 9.203, 6.331], [7.465, 2.416, 8.1], [5.609, 8.139, 7.187], [10.094, 7.078, 10.071], [2.268, 9.375, 6.005], [1.678, 2.726, 9.947], [5.518, 10.246, 5.596], [4.442, 4.492, 22.148], [5.474, 9.525, 16.285], [6.926, 9.741, 20.38], [8.401, 2.741, 21.767], [9.368, 6.243, 18.101], [6.469, 4.94, 14.63], [4.142, 7.431, 13.979], [1.676, 2.738, 20.381], [4.444, 7.99, 22.144], [6.923, 2.742, 20.384], [9.648, 2.75, 20.18], [4.444, 0.991, 22.145], [5.51, 0.909, 18.568], [5.811, 4.492, 20.674], [4.401, 9.743, 20.187], [2.812, 9.632, 16.484], [8.086, 9.429, 16.527], [1.676, 6.238, 20.383], [2.002, 0.986, 22.195], [9.696, 0.993, 22.133], [5.676, 2.814, 16.476], [0.563, 4.488, 20.666], [0.345, 2.761, 16.683], [7.256, 7.992, 22.196], [2.001, 4.486, 22.196], [8.349, 1.097, 17.807], [8.323, 3.215, 16.068], [8.233, 7.954, 18.498], [1.544, 1.107, 16.668], [0.566, 7.987, 20.664], [4.398, 6.243, 20.189], [8.016, 6.308, 16.495], [3.096, 4.302, 17.906], [0.225, 9.87, 16.612], [6.848, 4.491, 16.726], [1.722, 5.368, 11.649], [4.29, 9.761, 17.944], [0.566, 0.987, 20.663], [7.257, 0.99, 22.194], [8.256, 4.486, 18.298], [0.302, 6.257, 16.663], [1.533, 7.973, 16.854], [4.526, 2.666, 18.075], [2.002, 7.989, 22.195], [0.336, 0.972, 18.527], [6.925, 6.241, 20.385], [1.679, 9.739, 20.378], [4.582, 5.74, 14.727], [9.851, 1.992, 10.746], [3.027, 7.869, 18.245], [9.695, 4.493, 22.14], [9.402, 2.788, 18.056], [9.696, 7.99, 22.136], [8.402, 6.239, 21.768], [4.396, 2.746, 20.19], [9.649, 6.242, 20.179], [7.254, 4.491, 22.198], [3.147, 2.737, 21.774], [8.402, 9.74, 21.765], [5.813, 0.99, 20.673], [9.652, 9.742, 20.179], [3.148, 9.737, 21.771], [5.583, 4.537, 18.513], [9.323, 9.787, 18.118], [5.534, 8.033, 18.523], [6.865, 7.964, 16.983], [3.148, 6.237, 21.774], [5.814, 7.992, 20.673], [4.078, 6.15, 18.089], [0.329, 4.534, 18.511], [3.15, 1.222, 17.802], [1.437, 4.538, 16.72], [2.441, 9.037, 12.603], [0.776, 8.327, 14.834], [8.872, 4.496, 14.055], [3.768, 9.787, 14.22], [0.286, 8.07, 18.479], [7.511, 0.944, 15.651], [5.413, 6.268, 16.571], [9.25, -0.061, 14.496], [1.676, 6.729, 13.292], [0.814, 4.612, 14.607]]}, "notes_on_the_results": {"known_limit": "Where our DFT code holds a lanthanide's 4f shell in the core, it uses pslibrary's PAW files with an added f projector. That projector was set by agreement with VASP, so a repeat in VASP isn't wholly independent. "}, "run_times": ["melt and quench of 2 cells with the learned potential PET-MAD, 64 runs (154 atoms): 2,827 to 5,290 s each on 4 vCPUs (AMD EPYC).", "r²SCAN relaxation in our DFT code, 128 runs (154 atoms): 116 to 854 s each on 16 vCPUs (AMD EPYC, Intel Xeon).", "HSE06 single point in our DFT code, 4 runs (154 atoms): 492 to 603 s each on 16 vCPUs (AMD EPYC)."]}